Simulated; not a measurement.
{"formula": "Ni4As", "space_group": "I4/m", "property": "Bader charges", "method": {"name": "r²SCAN, with Bader's analysis of the density", "program": "our DFT code", "known_error": "In our tests on over 100 crystals, our DFT code's and VASP's mean charges of an element differed by 0.01 e in the median, and by about 0.3 e at most, in perchlorates, where our DFT code's match a calculation with all the electrons."}, "notes": ["A Bader charge is not an oxidation state: in a salt it's usually smaller, and in an alloy it also counts how the atoms share the space.", "Our own script averages the atoms' charges, and gives any maximum of the density on a bond between two like atoms of a non-metal or metalloid to those atoms.", "Electrons between the atoms, as in an electride, count as an atom's unless the density has a maximum there."], "structure": {"cell": {"a": 5.469, "c": 3.682}, "sites": [["Ni", "8h", 0.1944, 0.3927, 0], ["As", "2a", 0, 0, 0]], "relaxed_in": "r²SCAN", "starting_structure": "a calculated one from the Alexandria database"}, "values": {"mean_charges_e": {"Ni": 0.04, "As": -0.18}, "mean_basin_volumes_Å3": {"Ni": 10.3, "As": 13.9}}, "ground_state": {"method": "r²SCAN", "program": "our DFT code", "energy_above_hull_meV_per_atom": 88, "magnetic_order": "none"}, "run_times": {"this_property": ["Our DFT code, r²SCAN single point with Bader charges (5 atoms, 2,048 k-points): 28 s on 4 vCPUs (Intel Xeon)."]}}